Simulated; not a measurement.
{"formula": "Sc2CuAl3", "space_group": "P6_3/mmc", "property": "Bader charges", "method": {"name": "r²SCAN, with Bader's analysis of the density", "program": "our DFT code", "known_error": "In our tests on over 100 crystals, our DFT code's and VASP's mean charges of an element differed by 0.01 e in the median, and by about 0.3 e at most, in perchlorates, where our DFT code's match a calculation with all the electrons."}, "notes": ["A Bader charge is not an oxidation state: in a salt it's usually smaller, and in an alloy it also counts how the atoms share the space.", "Our own script averages the atoms' charges, and gives any maximum of the density on a bond between two like atoms of a non-metal or metalloid to those atoms.", "Electrons between the atoms, as in an electride, count as an atom's unless the density has a maximum there."], "caution": "The crystal's structure or ground state is in some doubt; see the notes after the results.", "values": {"mean_charges_e": {"Sc": 1.39, "Cu": -1.8, "Al": -0.32}, "mean_basin_volumes_Å3": {"Sc": 12.4, "Cu": 22.4, "Al": 18.3}}, "structure": {"cell": {"a": 5.327, "c": 8.307}, "sites": [["Sc", "4f", "1/3", "2/3", 0.0665], ["Cu", "2a", 0, 0, 0], ["Al", "6h", 0.8321, 0.6642, 0.25]], "relaxed_in": "r²SCAN", "starting_structure": "a calculated one from the Alexandria database"}, "ground_state": {"method": "r²SCAN", "program": "our DFT code", "energy_above_hull_meV_per_atom": 6, "magnetic_order": "none"}, "notes_on_the_results": {"notes": ["The remaining notes are on the crystal's structure and ground state.", "The crystal lies 6 meV per atom above another structure of this formula, one from our own calculations in space group R-3m."]}, "run_times": {"this_property": ["Our DFT code, r²SCAN single point with Bader charges (12 atoms, 600 k-points): 27 s on 4 vCPUs (AMD EPYC)."]}}